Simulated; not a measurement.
{"formula": "BaAgP3O9", "space_group": "P2_12_12_1", "property": "point defect", "of": {"defect": "La on Ba's site"}, "method": {"name": "HSE06 supercell at one k-point, with the atoms held where r²SCAN left them after a search in PBEsol, and corrected for its size", "program": "VASP 6.6.1, with our DFT code for the band gap and the permittivities, and pydefect 0.10.1 for the correction", "known_error": "Twenty donors' levels were 0.13 eV from measured ones on average, but the eight deeper than 0.1 eV were 0.3 off and the worst 1.2."}, "notes": ["Charges from +1 to −1 were calculated, in a supercell of 112 atoms whose images lie 11.8 Å apart. There, at one mean-value k-point, away from Γ, VASP relaxed eleven defect structures with PBEsol, and then, with r²SCAN, the best at each charge that the defect held. A relaxation stops, often at its first step in the second functional, once it is predicted to gain under 4 meV more in the first or 8 meV in the second, and that gain is counted. One that runs out of steps may have up to 50 meV left. The size correction (after Kumagai and Oba) uses a static permittivity of 6.3 to 7.2 by axis.", "This La has its usual valence at a charge of +1, so at −1 the last electrons may be trapped on the host's atoms beside it. Only the nearest neighbours are listed, so longer bonds may be left out.", "The remaining notes are on the crystal's structure and ground state.", "r²SCAN puts Cu's and Ag's filled d levels too high, so such a compound's gap is typically 0.8 to 1.5 eV too narrow, and can close."], "caution": "Some of these results are doubtful; see the notes after them.", "structure": {"cell": {"a": 5.91, "b": 11.113, "c": 12.358}, "sites": [["Ag", "4a", 0.1029, 0.0166, 0.3665], ["Ba", "4a", 0.0958, 0.3904, 0.4187], ["P", "4a", 0.0896, 0.2956, 0.6854], ["P", "4a", 0.1055, 0.6537, 0.6432], ["P", "4a", 0.1113, 0.9138, 0.6317], ["O", "4a", -0.0075, 0.0627, 0.9308], ["O", "4a", 0.0139, 1.001, 0.5526], ["O", "4a", 0.0837, 0.1797, 0.763], ["O", "4a", 0.0766, 0.4021, 0.7732], ["O", "4a", 0.1062, 0.7815, 0.5806], ["O", "4a", 0.1154, 0.7979, 0.886], ["O", "4a", 0.1633, 0.0587, 0.1796], ["O", "4a", 0.1733, 0.3673, 0.1978], ["O", "4a", 0.1886, 0.6994, 0.1287]], "relaxed_in": "r²SCAN", "starting_structure": "a measured one from the Crystallography Open Database"}, "values": {"host_band_gap_eV": 5.13, "stable_charges": null, "transition_levels": [{"charges": "+1/-1", "above_valence_band_eV": null, "below_conduction_band_eV": null}]}, "ground_state": {"method": "r²SCAN", "program": "our DFT code", "energy_above_hull_meV_per_atom": 0, "magnetic_order": "none"}, "notes_on_the_results": {"notes": ["VASP then ran HSE06 on three of the defect's structures and on the perfect cell, with the atoms held. Those are the states that were stable in r²SCAN or might become so, with any other spin that lay lowest in PBEsol but that neither of the two could hold, and the hybrid hasn't tested any other charge. The valence-band top is the perfect cell's highest level, moved by r²SCAN's step from its k-point to the true top, and the gap of 5.1 eV is HSE06's by our DFT code.", "The study in r²SCAN has these doubts. At a charge of 0 the electron settles on La, whose empty 4f levels r²SCAN puts too low, so that charge's energy and levels aren't settled. Whether a charge more negative than 0 is stable isn't known, since that turns on an energy that this method can't give. The hybrid ran only on its structures, so a level beside a charge of 0 isn't settled here either.", "As the Fermi level rises through the gap, the defect's charge seems to go from +1 to −1. (+1/−1) isn't settled: at a charge of 0, the study in r²SCAN, with self-interaction taken out, traps its electron, and the hybrid binds it less than that study does, and by under 0.6 eV if at all, on a structure from that study. Whatever that state's energy, the charges +1 and −1 cross 3.65 eV above the valence-band top and 1.48 eV below the conduction-band bottom, so the donor level is at least that deep. The charge of −1 may not be stable at all, since the state at a charge of 0 may lie lower.", "Counting from the valence-band top, the study from r²SCAN's energies, in the same gap, has (+1/0) at 3.20 eV; (0/−1) unsettled at 3.86 eV. That study's energy at a charge of 0 isn't plain r²SCAN's, whose self-interaction tends to spread a carrier. The trapped electron's energy is taken from its orbital, as calculated in the same structure without that carrier. Not all of that study's levels are settled.", "At a charge of +1, it has 8 O at 2.49 to 2.86 Å, where Ba had 8 O at 2.71 to 3.06 Å. At a charge of −1, it has 8 O at 2.29 to 2.94 Å, where Ba had 8 O at 2.71 to 3.06 Å, and 4 O atoms have moved 1.0 to 1.2 Å off their sites.", "With self-interaction taken out, the study in r²SCAN traps an electron 1.92 eV from the conduction-band bottom, at a charge of 0. Methods can differ by half an eV or more on such a carrier, even on one structure.", "Where La has a partly filled d or f shell, its levels are less sure, since its structures and spins come from semilocal functionals, and a hybrid too can misplace such a shell. At a charge of −1 the extra electrons spread widely from each of the search's usual starting structures that settled in PBEsol, whose conduction band lies too low. So four distorted starting structures were relaxed again at a k-point where that band lies 0.61 eV higher. The lowest structure that kept those electrons localised was relaxed in r²SCAN at the usual k-point, and kept them there too.", "These further numbers aren't settled. A state at a charge of 0 isn't counted, since a carrier is bound less than in r²SCAN with its self-interaction taken out. If it is counted, then by HSE06's own states, at +1, 0 and −1, (+1/0) lies 0.50 eV inside the conduction band.", "HSE06 often makes so wide a gap too narrow, by a few tenths of an eV or, in the widest, by over 2 eV, so levels may lie further from one edge or both than is given, and one just inside the true gap may be missed."]}, "run_times": {"this_property": ["Our DFT code, r²SCAN single point (56 atoms, 12 k-points): 60 s on 4 vCPUs (AMD EPYC).", "Our DFT code, HSE06 single point with band energies (56 atoms, 8 k-points, bands at 1 k-point): 4.8 min on 32 vCPUs (AMD EPYC).", "Our DFT code, r²SCAN single point with band energies (56 atoms, 45 k-points, bands at 4 k-points): 41 s on 16 vCPUs (AMD EPYC).", "Our DFT code, r²SCAN DFPT Γ-point phonons, permittivity and Born charges with their ground state (56 atoms, 12 k-points, further k-points of its own for the field's response): 6.8 min on 16 vCPUs (AMD EPYC).", "pydefect, finite-size charge corrections, 19 runs: 2 to 6 s each on 4 vCPUs, summing to 54 s.", "Its runs, timed or not, include those on the perfect crystal, and the semilocal search for the defect's structures."]}}